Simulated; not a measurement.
{"formula": "La2Ni4Al5", "space_group": "Fmmm", "property": "orbital make-up of the electronic states", "method": {"name": "r²SCAN, with Löwdin's projections of the states", "program": "our DFT code", "known_error": "In our tests on 61 crystals, our DFT code and VASP agreed within 0.05 eV on a centre and 1 point on a share nine times in ten, but another choice of orbitals often changes a share by 10 to 60% of itself, and typically moves a centre by 0.1 eV, or by 0.3 for an early metal's d and 0.7 for a metal's p."}, "notes": ["Our DFT code projects the states on free atoms' orbitals, made orthogonal by Löwdin's method, and our own script averages over energy, so counts and shares are approximate.", "A shell's centre is the mean energy of the middle 80% of its filled states, over all its element's atoms, and its marks are the means around their 10% and 90% points. Its count includes its share of the bonds, so a formally empty shell has one too.", "Energies are from the Fermi level, and states are counted down to −12 eV, or −17 for La 5d and Al 3p. A shell may have gaps between its marks, so its centre is a mean and needn't be a level. Weight in a distant band can pull a mark far out, and the centre too.", "Densities of states are of both spins, and are converged to about 5%, except beside narrow peaks and in dips. Those at the Fermi level are averaged over about 0.1 eV, so beside a steep edge they take in its tail.", "The rest of the states lies in shells that aren't named, such as most elements' outer s, or in no orbital, as between the atoms. Most metals' empty p shells aren't projected on, so their neighbours' counts and shares take in part of that weight.", "The d shell of La is wide enough to take in part of the neighbours' states, so its weight in the filled states and at the Fermi level can be too high.", "The f shell of La is empty in the free atom, so its count is mixed in from other states, and its weight in the filled states and at the Fermi level depends much on the projection."], "values": {"filled_shells": {"La 5d": {"electrons_per_atom": 2.4, "centre_eV": -2.25, "lower_mark_eV": -5.7, "upper_mark_eV": -0.4}, "La 4f": {"electrons_per_atom": 0.2, "centre_eV": -1.64, "lower_mark_eV": -3.9, "upper_mark_eV": -0.3}, "Ni 3d": {"electrons_per_atom": 8.9, "centre_eV": -1.85, "lower_mark_eV": -2.9, "upper_mark_eV": -0.9}, "Al 3p": {"electrons_per_atom": 2.3, "centre_eV": -3.14, "lower_mark_eV": -7.7, "upper_mark_eV": -0.5}}, "states_at_the_fermi_level_per_eV_per_atom": 0.47, "mean_states_per_eV_per_atom_in_ranges_from_the_fermi_level": {"−1.5 to 0 eV": 1.0, "−0.3 to 0 eV": 0.6, "0 to 0.3 eV": 0.46, "0 to 1.5 eV": 0.43}, "shares_at_the_fermi_level_percent": {"Al 3p": 34, "Ni 3d": 33, "La 5d": 21, "La 4f": 3, "the rest": 9}, "states_at_the_fermi_level_per_eV_per_atom_of_its_element": {"La 5d": 0.54, "La 4f": 0.067, "Ni 3d": 0.42, "Al 3p": 0.35}}, "structure": {"cell": {"a": 5.361, "b": 9.505, "c": 15.101}, "sites": [["La", "8i", 0, 0, 0.3629], ["Ni", "16m", 0, 0.1544, 0.1304], ["Al", "4a", 0, 0, 0], ["Al", "8e", 0.25, 0.25, 0], ["Al", "8f", 0.25, 0.25, 0.25]], "relaxed_in": "r²SCAN", "starting_structure": "a calculated one from the Alexandria database"}, "ground_state": {"method": "r²SCAN", "program": "our DFT code", "energy_above_hull_meV_per_atom": 97, "magnetic_order": "none"}, "notes_on_the_results": {"notes": ["Within 1.5 eV of the Fermi level the density of states, per eV and atom and averaged over about 0.1 eV, is highest (1.94) at the lower end of that range. Within 1.5 eV of the Fermi level it is lowest (0.37) at +0.50 eV."]}, "run_times": {"this_property": ["Our DFT code, r²SCAN single point with density of states (11 atoms, 8×8×8 k-mesh, 15×15×15 k-mesh for the density of states): 77 s on 16 vCPUs (Intel Xeon)."]}}